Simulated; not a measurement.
{"formula": "Ag2HgSnTe2Se2", "space_group": "C2", "property": "Pockels effect", "method": {"name": "r²SCAN perturbation theory for χ⁽²⁾, the Raman tensors and the Born charges, and r²SCAN+rVV10 finite displacements for the vibrations at Γ, in a clamped cell at 0 K and at low optical frequency", "program": "The DFT code, with our own scripts for combining those by Veithen, Gonze and Ghosez's formula", "known_error": "The error of these figures isn't known, since our tests against measurement counted no such run."}, "notes": ["Where a cation has a lone pair, as Pb, Bi and Sn can, r²SCAN can greatly overstate the polar distortion, as it did in PbTiO₃ and Sn₂P₂S₆.", "The remaining notes are on the crystal's structure and ground state.", "r²SCAN+rVV10 puts Cu's and Ag's filled d levels too high, so such a compound's gap is typically 0.6 to 1.1 eV too narrow, and can close.", "With spin–orbit coupling a gap in r²SCAN+rVV10 is usually too narrow, so it needn't be nearer the real one than the gap without."], "caution": "Some of these results are doubtful; see the notes after them.", "structure": {"cell": {"a": 13.912, "b": 6.209, "c": 6.188, "beta": 115.49}, "sites": [["Ag", "4c", 0.248, 0, 0.2865], ["Hg", "2a", 0, 0.5561, 0], ["Sn", "2b", 0, 0.0571, 0.5], ["Te", "4c", 0.1367, 0.7865, 0.861], ["Se", "4c", 0.1193, 0.2726, 0.3583]], "relaxed_in": "r²SCAN+rVV10", "starting_structure": "a calculated one from the Open Quantum Materials Database"}, "values": {"largest_r_pm_per_V": null, "largest_n3r_pm_per_V": null, "largest_n3r_over_the_permittivity_along_the_field_pm_per_V": null}, "ground_state": {"method": "r²SCAN+rVV10", "program": "dft", "energy_above_hull_meV_per_atom": 39, "magnetic_order": "none"}, "notes_on_the_results": {"notes": ["This run failed a check, so its figures are only in these notes, as calculated, and aren't given as values. In r²SCAN+rVV10 the gap is only 0.12 eV, under our limit of 0.3 eV, below which a response of third order may be far off. In r²SCAN+rVV10 the least direct gap is only 0.12 eV, under our limit of 0.7 eV, below which a response of third order depends strongly on the gap, and may not be converged. In r²SCAN+rVV10 the least direct gap is only 0.12 eV, under our limit of 0.3 eV, below which the response to a field may not be converged.", "The electrons' response keeps r²SCAN's own gap, which is about 0.1 eV on its k-mesh, though a mesh can miss the band edges. The cell is clamped, as above its acoustic resonances, so the part that a piezoelectric strain adds is left out.", "r in pm/V, with its electrons' and its ions' parts in brackets, and x along a, y along b and z normal to both: r₂₂ = −67.4 (−68.8, +1.43), r₃₂ = −40.0 (−48.4, +8.38), r₄₃ = −31.6 (−51.8, +20.2), r₁₂ = +9.37 (+7.69, +1.68), r₄₁ = +8.10 (−2.55, +10.6), r₆₃ = −8.08 (−0.16, −7.91), and the other independent entries are smaller.", "The largest coefficient for any polarisation of the light and direction of the field is 67.6 pm/V, for light polarised at θ = 72° from z and φ = 88° from x, and a field at θ = 74° from z and φ = 94° from x. The clamped permittivity along that field is 20.2.", "Of that coefficient, taken as positive, the electrons give +72.3 pm/V and the ions −4.71. The ions' largest parts come from the vibrations at 20 cm⁻¹ (−10.1 pm/V, with its kinetic energy 38% on Ag, 35% on Hg and 19% on Te), 50 cm⁻¹ (+4.44 pm/V, with 46% on Ag, 20% on Sn, 20% on Te and 10% on Se) and 17 cm⁻¹ (−3.16 pm/V, with 43% on Hg, 30% on Ag and 17% on Te).", "The electrons' refractive index n at low frequency is 3.630 for light polarised at θ = 67° from z and φ = 180° from x; 3.687 along b; 3.847 at θ = 23° from z and φ = 0° from x (x lies along a, and z is normal to a and b). A field E changes the refractive index n by −n³rE/2.", "The product n³r reaches 3449 pm/V, for light polarised at θ = 62° from z and φ = 86° from x, and a field at θ = 66° from z and φ = 97° from x. There n is 3.718 and r is 67.1 pm/V, of which the electrons give +75.4 pm/V and the ions −8.33. The ions' largest parts come from the vibrations at 20 cm⁻¹ (−9.57 pm/V, with its kinetic energy 38% on Ag, 35% on Hg and 19% on Te) and 17 cm⁻¹ (−6.51 pm/V, with 43% on Hg, 30% on Ag and 17% on Te).", "The ratio of n³r to the clamped permittivity along the field reaches 170 pm/V, for about the same light and field as r.", "Spin–orbit coupling, which this response leaves out, closes the crystal's calculated gap, and if it closes the real one these values don't hold.", "The remaining notes are on the crystal's structure and ground state.", "The crystal's relaxation moved far from the starting structure."]}, "run_times": {"this_property": ["r²SCAN DFPT Raman tensors and χ⁽²⁾ with their ground state (8 atoms, 4×4×4 k-mesh, 8×8×8 k-mesh for the density and further k-points of its own for the field's response): 56 min on 16 vCPUs (AMD EPYC).", "r²SCAN+rVV10 finite-difference Γ-point phonons with their ground state, 2 runs (8 atoms): 3.1 min (144 k-points) and 13 min (640 k-points) on 16 vCPUs (AMD EPYC).", "r²SCAN DFPT permittivity and Born charges with their ground state (8 atoms, 144 k-points, 648-point k-mesh for the density and further k-points of its own for the field's response): 2.3 min on 16 vCPUs (AMD EPYC).", "Together these used 20 vCPU-hours."]}}